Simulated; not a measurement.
{"formula": "Ta2Cr3Ge", "space_group": "P6_3/mmc", "property": "electric field gradients and quadrupole couplings", "method": {"name": "r²SCAN", "program": "dft", "known_error": "In our tests on 74 crystals, 83 quadrupole couplings of various elements lay typically 10% from the measured ones, and within 25% four times in five, though small ones can be far off."}, "notes": ["The gradients are for atoms at rest. Vzz is the tensor's principal value of largest size. A coupling is the size of eQVzz/h, for the isotope's tabulated quadrupole moment Q (Stone, IAEA, INDC(NDS)-0833, 2021).", "Spin–orbit coupling is left out, which can move the gradients at and beside Ta. In our tests it moved some heavy elements' by next to nothing, and Bi's in Bi₂Se₃ by over half.", "The remaining notes are on the crystal's structure and ground state.", "r²SCAN puts the magnetic metals Cr, Fe and Co too low in energy beside many of their compounds, so one that has been made can seem unstable, most of all where that element is among its competing phases."], "caution": "Some of these results are doubtful; see the notes after them.", "values": {"sites": {"Ta": {"Vzz_1e21_V_per_m2": -10.8, "asymmetry": 0.0, "isotope": "181Ta", "quadrupole_coupling_size_MHz": 828, "highest_NQR_line_MHz": 177}, "Cr": {"Vzz_1e21_V_per_m2": 5.51, "asymmetry": 0.4, "Vzz_axis": "along c", "isotope": "53Cr", "quadrupole_coupling_size_MHz": 20.0, "highest_NQR_line_MHz": 10.2}, "Ge": {"Vzz_1e21_V_per_m2": -9.09, "asymmetry": 0.0, "isotope": "73Ge", "quadrupole_coupling_size_MHz": 43.1, "highest_NQR_line_MHz": 7.18}}}, "structure": {"cell": {"a": 4.862, "c": 8.145}, "sites": [["Ta", "4f", "1/3", "2/3", 0.0667], ["Cr", "6h", 0.8251, 0.6502, 0.25], ["Ge", "2a", 0, 0, 0]], "relaxed_in": "r²SCAN", "starting_structure": "a calculated one from the Open Quantum Materials Database"}, "ground_state": {"method": "r²SCAN", "program": "dft", "energy_above_hull_meV_per_atom": 34, "magnetic_order": "none"}, "notes_on_the_results": {"notes": ["By Löwdin's projections, Cr's d orbitals hold 5.23 electrons, and dxy + dx²−y² − (dxz + dyz)/2 − dz² is +0.12, with z along the axis of Vzz. These counts move charge from anions to cations, so they compare only between sites with like neighbours, and to about 0.03 electron. A positive imbalance makes Vzz more positive, but uneven p orbitals, which aren't counted, often outweigh it.", "At Ta and Ge, a coarser mesh of k-points may change the gradient by up to a quarter, or by 0.04 × 10²¹ V/m² where it is small."]}, "run_times": {"this_property": ["r²SCAN single point with electric field gradients (12 atoms, 1,352 k-points): 11 s on 16 vCPUs (AMD EPYC).", "r²SCAN single point with electric field gradients (12 atoms, 600 k-points): 18 s on 4 vCPUs (AMD EPYC).", "r²SCAN single point (12 atoms, 600 k-points): 22 s on 4 vCPUs (AMD EPYC).", "Together these used 5.6 vCPU-minutes."]}}